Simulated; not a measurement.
{"formula": "Ba8Rh2F", "space_group": "C2/m", "property": "Bader charges", "method": {"name": "r²SCAN+rVV10, with Bader's analysis of the density", "program": "our DFT code", "known_error": "In our tests on over 100 crystals, our DFT code's and VASP's mean charges of an element differed by 0.01 e in the median, and by about 0.3 e at most, in perchlorates, where our DFT code's match a calculation with all the electrons."}, "notes": ["Sites are numbered by element in the order of the structure's list, and are given only where an element's atoms differ by 0.05 e or more.", "A Bader charge is not an oxidation state: in a salt it's usually smaller, and in an alloy it also counts how the atoms share the space.", "Our own script averages the atoms' charges, and gives any maximum of the density on a bond between two like atoms of a non-metal or metalloid to those atoms.", "Electrons between the atoms, as in an electride, count as an atom's unless the density has a maximum there."], "structure": {"cell": {"a": 14.64, "b": 9.155, "c": 7.393, "beta": 92.32}, "sites": [["Ba", "4i", 0.118, 0, 0.2753], ["Ba", "4i", 0.3757, 0, 0.6907], ["Ba", "8j", 0.1369, 0.2394, 0.8273], ["Rh", "4i", 0.2624, 0, 0.0002], ["F", "2a", 0, 0, 0]], "relaxed_in": "r²SCAN+rVV10", "starting_structure": "a calculated one from the Alexandria database"}, "values": {"mean_charges_e": {"Ba": 0.59, "Rh": -1.9, "F": -0.92}, "charges_of_unlike_sites_e": {"Ba1": 0.64, "Ba2": 0.32, "Ba3": 0.7}, "mean_basin_volumes_Å3": {"Ba": 49.2, "Rh": 41.8, "F": 17.8}}, "ground_state": {"method": "r²SCAN+rVV10", "program": "our DFT code", "energy_above_hull_meV_per_atom": 80, "magnetic_order": "none"}, "run_times": {"this_property": ["Our DFT code, r²SCAN+rVV10 single point with Bader charges (11 atoms, 192 k-points): 24 s on 16 vCPUs (AMD EPYC)."]}}